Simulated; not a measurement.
{"fragment": "AlH3(N(CH3)3)", "formula": "AlC3H12N", "face": "Rh(111)", "about": "Part of a network of reactions for the thermal atomic layer deposition of Rh on itself. The slab was cut from the crystal at rev-vdW-DF2's lattice (a = 3.811 Å), and is 6.6 Å thick, with its lowest 50% of atoms held. In rev-vdW-DF2's tests of this slab with Cl, CO and an adatom, a finer k-mesh than the energies' moved an energy of adsorption by up to 0.01 eV (0.6%), a wider cell (where the site was the same) by 0.04 eV (2.1%), and more held layers by 0.06 eV (3.0%), where the percentages are of those energies' mean size. The clean slab has no moment in rev-vdW-DF2, but r²SCAN+rVV10 has a magnetic state that is 3 meV an atom lower, which isn't used.", "method": "Plane-wave PAW DFT. rev-vdW-DF2 made the structures and vibrations, from starts that learned potentials proposed, and r²SCAN+rVV10, optB88-vdW and RPBE are single points on those structures. optB88-vdW is close kin to rev-vdW-DF2, so their agreement shows little, and RPBE has no dispersion, so it binds large fragments too weakly. A star marks what is adsorbed. Each fragment is alone in its cell on a clean face, where a film that grows is crowded and rough. Energies are electronic, with no zero-point energy unless they say so. The slab is Rh64, with its lowest 32 atoms held, in a cell of 1.01 nm² by 25 Å, with a dipole correction. Its k-mesh is 2×2 shifted for structures and 3×3 shifted for energies, which are extrapolated from a Gaussian smearing of 0.2 eV. Each energy had a search for lower electronic states. rev-vdW-DF2's also tested for a magnet, and the other methods have spin only where it found one. Free molecules and solids were relaxed in rev-vdW-DF2 too, in cells and meshes of their own, and each method has one cutoff for them and the slab. Atoms count as bonded within 1.22 times the sum of their covalent radii plus 0.1 Å, and hollows of different stacking aren't told apart. Wavenumbers are with the slab held still, so by the reduced mass the stretch of a bond to one of its atoms is too low, by up to about half where that atom is much the lighter.", "search": "The learned potential PET-MAD relaxed 112 starts, which were made by bringing the free molecule down onto the face, and as that could put its centre on the slab, 72 more that were docked. It then tried 96 changes to the lowest. Another learned potential relaxed 144 more starts. DFT relaxed 2 of the proposed structures.", "known_errors": ["Against 9 binding energies of H, O and small molecules on Ru, Rh and Ir, derived from measurements, the mean absolute error was 0.33 eV (29% of the mean size) in rev-vdW-DF2, 0.49 (43%) in r²SCAN+rVV10, 0.33 (29%) in optB88-vdW and 0.29 (25%) in RPBE. In rev-vdW-DF2, all of them were too strong. RPBE's error is mostly that of NH₃ and two alkanes, which it binds too weakly or not at all. In rev-vdW-DF2, 7 differences between them of over 0.2 eV (0.61 on average) were 25% off, and 100% had the right sign. So rev-vdW-DF2 missed our pass mark (0.2 eV and 25%, with differences under 50% off and 85% right in sign). Trends between faces are barely tested. No measured case had a halogen, a precursor or a large ligand, or was on Mo or a compound.", "In all 26 whole reactions that were checked against tabulated enthalpies (of metal halides, carbonyls and RuO₄), all four methods put the way from the gaseous precursor to the film too far uphill, by a mean 1.6 to 1.9 eV a molecule (47% to 57% of the mean size). Their spread doesn't show this error, and how it's shared among the steps is unknown.", "A random 75 early fragments were searched again, about three times as hard and from another seed. In rev-vdW-DF2 that found a state over 0.1 eV lower (3% of a mean formation energy) in 6 of them, by at most 0.8 eV. The larger ones among them had had about 50 to 65 starts on PET-MAD, where later ones have 112."], "first_starts_that_became_something_else_on_PET-MAD": {"AlH2(N(CH3)3)* + H*": 61, "AlH(N(CH3)3)* + 2 H*": 12}, "adsorption_energy_eV": {"reaction": "AlH3(N(CH3)3)(g) → AlH3(N(CH3)3)*", "rev-vdW-DF2": -4.02, "r²SCAN+rVV10": -4.65, "optB88-vdW": -3.84, "RPBE": -2.84, "range": "1.81 eV, 47% of their mean size (0.81 eV without RPBE)", "signs": "agree"}, "formation_energy_eV": {"reaction": "Al(solid) + 3 CH4(g) + NH3(g) → AlH3(N(CH3)3)* + 1.5 H2(g)", "rev-vdW-DF2": -1.41, "r²SCAN+rVV10": -1.72, "optB88-vdW": -1.45, "RPBE": 0.53, "range": "2.25 eV, 176% of their mean size (0.31 eV without RPBE)", "signs": "differ, but only by RPBE's"}, "desorption": {"about": "Whole, by detailed balance with an ideal gas, assuming that every collision sticks with no barrier, on 15 sites a nm². It may react sooner. The adsorbate's atoms vibrate harmonically on a rigid slab, with imaginary modes and those under 50 cm⁻¹ raised to that, which understates the entropy of what is loosely bound.", "°C": [200, 300, 400], "rev-vdW-DF2_zero_point_change_on_adsorbing_eV": 0.02, "free_energy_of_adsorption_at_10_Pa_eV": {"rev-vdW-DF2": [-2.72, -2.46, -2.2], "r²SCAN+rVV10": [-3.35, -3.09, -2.83], "optB88-vdW": [-2.54, -2.28, -2.02], "RPBE": [-1.54, -1.28, -1.02]}, "log10_rate_constant_per_s": {"rev-vdW-DF2": [-25.0, -17.7, -12.6], "r²SCAN+rVV10": [-31.7, -23.3, -17.4], "optB88-vdW": [-23.1, -16.1, -11.3], "RPBE": [-12.4, -7.3, -3.8], "range": [19.3, 16.0, 13.6], "range_without_RPBE": [8.6, 7.2, 6.1]}}, "in_rev-vdW-DF2": {"bonded": "Al to 3 Rh; H to 1 Rh (×3)", "bonds_to_the_slab_Å": {"Al1–Rh(s)": [2.37, 2.37, 2.37], "H15–Rh(s)": [1.64], "H16–Rh(s)": [1.64], "H17–Rh(s)": [1.64]}, "own_bonds_Å": {"Al1–N6": 2.0, "C2–N6": 1.49, "N6–C7": 1.49, "N6–C11": 1.49, "Al1–H15": 1.93, "Al1–H16": 1.93, "Al1–H17": 1.94}, "bader_charge_e": 1.17, "bader_charges_e": {"Al1": 2.18, "C2": 0.27, "N6": -1.16, "C7": 0.27, "C11": 0.27}, "work_function_eV": {"clean": 5.43, "with_it": 2.93}, "d_band_centre_of_the_bonded_atoms_when_clean_eV": -1.77, "largest_move_of_a_slab_atom_Å": 0.15, "wavenumbers_cm-1": "50 53 61 155 168 169 227 273 274 279 281 312 315 329 410 410 411 554 668 686 689 801 975 975 1037 1086 1086 1225 1225 1228 1395 1395 1426 1434 1435 1435 1454 1454 1465 1727 1735 1748 2932 2933 2937 3017 3018 3018 3042 3043 3044", "poses_and_their_eV_above_it_on_the_structures_mesh": [["Al to 3 Rh; H to 1 Rh (×3)", 0.0], ["Al to 3 Rh; H to 1 Rh (×3)", 0.09]], "structure_Å": "Al1 0.00 0.00 1.79; C2 0.01 -1.43 4.25; H3 0.01 -1.45 5.35; H4 -0.89 -1.94 3.87; H5 0.90 -1.94 3.86; N6 0.00 -0.01 3.78; C7 1.23 0.69 4.26; H8 1.25 0.69 5.37; H9 2.12 0.17 3.88; H10 1.22 1.72 3.89; C11 -1.21 0.69 4.27; H12 -1.22 0.69 5.38; H13 -2.11 0.17 3.89; H14 -1.21 1.72 3.90; H15 -0.03 1.93 1.72; H16 1.67 -0.96 1.72; H17 -1.69 -0.94 1.72; Rh(s) 1.45 -0.83 0.10; Rh(s) -0.01 1.66 0.10; Rh(s) -1.44 -0.82 0.10"}, "run_times": ["a search for a fragment's poses with the learned potential PET-MAD (81 atoms): 1,325 s on 16 vCPUs (AMD EPYC).", "relaxations with a learned potential, and not DFT (81 atoms): 39 s on one shared H100.", "rev-vdW-DF2 relaxation of a slab, 3 runs (64 to 81 atoms): 27 to 141 s each on 16 vCPUs (AMD EPYC).", "rev-vdW-DF2 single point on a slab, with a search for lower electronic states, 3 runs (64 to 81 atoms): 18 to 790 s each on 16 vCPUs (AMD EPYC, Intel Xeon).", "r²SCAN+rVV10 single point on a slab, with a search for lower electronic states, 2 runs (64 to 81 atoms): 101 to 452 s each on 16 vCPUs (AMD EPYC, Intel Xeon).", "optB88-vdW single point on a slab, with a search for lower electronic states, 2 runs (64 to 81 atoms): 40 to 73 s each on 16 vCPUs (AMD EPYC).", "RPBE single point on a slab, with a search for lower electronic states, 2 runs (64 to 81 atoms): 29 to 111 s each on 16 vCPUs (AMD EPYC, Intel Xeon).", "rev-vdW-DF2 force constants of an adsorbate by finite differences in the DFT code, 3 runs (81 atoms): 587 to 1,417 s each on 16 vCPUs (AMD EPYC, Intel Xeon)."]}